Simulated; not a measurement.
{"material": "amorphous SiO₂/largely crystalline HfO₂ with an oxide layer of 75% Li and 25% Sc", "family": "dipole layers between amorphous silica and largely crystalline hafnia", "design": {"dopant": "Li", "codopant": "Sc", "share": 25}, "added_cations_1e14_per_cm2": {"Li": 5.44, "Sc": 1.81}, "method": "Learned potentials made this structure. NEP89 quenched the two films, and PET-MAD relaxed them, and then, with every mass set to 25 u, melted the middle of the stack at 5000 K, held it at 3200 K for 4.5 ps, cooled it to 1400 K in 9 ps and then to 100 K, and relaxed it. r²SCAN at 500 eV (PAW, Γ point, dipole correction) then relaxed it for up to 12 steps, towards 0.12 eV/Å. Atoms tagged 0 stayed where the potentials put them, and those tagged 2 moved as one body. The undoped stacks' and crystalline oxides' values were calculated beforehand in the DFT code, with the same PAW files. A threshold shift is the vacuum step of a blank, which is the same stack with a layer of HfO₂, less this stack's.", "check_against_measurements": "This method missed its check: for six elements, differences between mean shifts were 0.32 V off, where 0.25 was allowed and predicting no change gives 0.44. That supports a large change's direction, and not its size. The other quantities are unchecked. No measured shift was compared for Li. Measured with Sc alone, in other stacks: −0.05 V for a whole film of its oxide, with fixed charge taken out (Adachi et al., ECS Transactions 11(4), 157, 2007).", "limits": "There is no silicon channel, gate metal or fixed charge, and the layer was put at the interface by hand. The potentials have no explicit long-range electrostatics. PET-MAD's energies favour large dipoles more than r²SCAN's do, so it probably exaggerates differences between layers. The slab's free faces can set its gap. The melt's height is fixed by an assumed volume for each oxide, which the added thickness mostly repeats.", "note": "This is one small glass. Its step scatters from glass to glass by 0.6 to 1.2 V, depending on the layer, so only the mean of many is a prediction. A state's shares are as the DFT code divides it among the atoms, and another division would give other shares.", "zero_of_the_shifts": "The blank only adds HfO₂ to HfO₂, which should shift nothing, yet its vacuum step lies 0.26 ± 0.05 V from that of the stack with no layer, for an unknown cause. So the zero of these shifts is unsure by about that much, and those from the blank were mostly more negative than the measured ones.", "threshold_shift_of_all_cells_V": {"mean": -0.676, "standard_error": 0.066, "cells": 127, "mean_from_the_stack_with_no_layer": -0.414}, "r2SCAN": {"vacuum_step_hafnia_less_silica_eV": -0.524, "slab_gap_eV": 4.575, "highest_filled_state_shares": {"Si": 0.0, "O": 0.95, "Hf": 0.05, "Li": 0.0, "Sc": 0.0}, "lowest_empty_state_shares": {"Si": 0.0, "O": 0.41, "Hf": 0.58, "Li": 0.0, "Sc": 0.0}, "threshold_shift_V": -1.102, "largest_force_left_eV_per_angstrom": 0.105, "dopants": {"Li": {"effective_coordination_number": 2.56, "oxygen_bond_angstrom": 1.932, "share_of_its_oxygens_on_Si": 0.85, "share_of_its_oxygens_on_Hf": 0.23}, "Sc": {"effective_coordination_number": 4.59, "oxygen_bond_angstrom": 2.065, "share_of_its_oxygens_on_Si": 0.78, "share_of_its_oxygens_on_Hf": 0.33}}, "Si_O_Si_bridges": 43, "oxygens_on_one_Si": 12, "O_O_bonds": 0}, "structure_from_the_learned_potentials": {"cell_angstrom": [10.5, 10.5, 28.0], "elements": "Si Si O O Si O O Si O Si Si Si O O O O Si Si O O O O Si O O O O O Si O Si O O O O O Si O Si O Si O O O O O O O O O Si O Si Si Si Si O Si O O O O O Si Si O O O O O O Si O O O O O O Hf O O O O O Hf O O Hf O Hf O O Hf O O O Hf Hf O Hf Hf O O Hf O O O O Hf Hf O Hf Hf Hf O O O O Hf O O O O O O O Hf O Hf Hf O O Hf O O O O Hf Hf Hf O Hf O O O O Li Sc O Li Sc Li O Li O O Li Li", "tags": "10011110111001011101001010100101101010011100011111101000111000010011101011221221211222222111112112122221121222212121111222111111212221212121112211111111111111", "positions_angstrom": [[5.634, 3.875, 13.934], [10.06, 7.42, 6.46], [2.42, 7.739, 7.598], [3.629, 8.118, 9.933], [1.959, 0.143, 13.979], [0.434, 3.491, 9.536], [5.648, 6.351, 10.451], [6.4, 3.985, 7.006], [6.27, 0.254, 11.171], [2.92, 1.96, 11.801], [8.865, 1.465, 11.702], [7.18, 6.887, 6.154], [9.618, 8.591, 7.512], [4.51, 1.787, 11.854], [2.889, 2.609, 8.522], [0.688, 9.588, 10.194], [0.549, 3.703, 11.184], [4.871, 5.072, 11.225], [6.654, 5.325, 6.064], [10.159, 7.821, 11.802], [2.307, 5.9, 5.803], [6.117, 7.909, 5.423], [3.577, 5.629, 15.498], [0.992, 3.598, 6.997], [4.372, 4.054, 10.091], [8.722, 7.001, 5.594], [8.09, 6.218, 12.498], [6.251, 1.048, 8.57], [8.091, 9.01, 7.877], [4.211, 4.394, 14.488], [3.432, 8.661, 8.449], [2.27, 1.005, 10.666], [2.343, 1.598, 13.281], [0.709, 1.144, 8.444], [5.743, 4.386, 12.372], [4.889, 4.062, 7.576], [9.691, 6.378, 12.449], [2.571, 5.163, 8.277], [4.986, 8.916, 6.048], [1.246, 9.662, 12.867], [1.62, 0.185, 9.446], [9.422, 10.449, 12.008], [0.806, 8.001, 5.556], [0.138, 6.085, 7.221], [6.625, 2.439, 6.425], [7.583, 1.783, 12.614], [8.34, 1.498, 10.118], [9.978, 6.363, 14.06], [2.068, 4.792, 15.374], [0.032, 5.175, 11.647], [4.45, 7.381, 11.103], [2.778, 10.134, 8.441], [0.134, 9.366, 11.727], [1.266, 2.675, 8.331], [3.678, 4.028, 8.643], [6.469, 0.862, 6.946], [3.646, 6.054, 11.693], [5.967, 1.15, 12.628], [10.045, 2.573, 11.819], [7.447, 4.266, 8.206], [7.717, 10.283, 6.889], [4.834, 8.659, 7.654], [3.55, 8.438, 5.362], [7.081, 0.434, 9.83], [1.484, 5.181, 7.051], [7.299, 7.582, 7.639], [2.111, 3.408, 11.575], [7.769, 9.507, 9.372], [1.043, 0.626, 15.185], [5.354, 0.035, 6.021], [4.907, 8.346, 12.238], [2.321, 7.546, 5.984], [5.354, 9.785, 16.784], [7.827, 2.583, 17.022], [3.668, 4.377, 22.587], [6.113, 7.871, 22.635], [5.11, 0.852, 18.807], [6.433, 6.119, 20.823], [7.55, 0.871, 21.103], [3.565, 7.02, 14.682], [3.712, 6.116, 20.627], [0.14, 6.194, 16.98], [2.634, 7.866, 19.045], [8.966, 9.619, 20.626], [7.55, 4.37, 21.109], [8.92, 7.871, 22.584], [3.666, 0.872, 22.578], [2.301, 7.868, 21.105], [6.108, 0.866, 22.628], [1.279, 4.353, 17.254], [5.345, 2.517, 16.888], [2.62, 2.544, 16.92], [9.232, 9.613, 18.518], [6.822, 4.5, 14.877], [8.914, 0.873, 22.579], [7.866, 9.75, 16.94], [1.278, 7.894, 17.512], [10.214, 6.119, 22.212], [7.817, 7.908, 18.841], [2.301, 4.37, 21.109], [4.966, 9.617, 22.206], [6.432, 2.621, 20.821], [1.186, 9.62, 20.825], [6.535, 4.26, 17.155], [10.31, 0.88, 18.662], [6.112, 4.366, 22.638], [10.304, 4.426, 18.762], [8.96, 2.624, 20.627], [4.963, 6.118, 22.214], [2.298, 0.871, 21.107], [3.711, 2.627, 20.628], [9.166, 6.128, 18.47], [7.553, 7.869, 21.108], [3.93, 2.576, 18.465], [1.182, 6.118, 20.818], [7.817, 0.855, 18.998], [4.91, 5.586, 16.585], [7.731, 6.153, 16.858], [9.242, 2.665, 18.486], [8.918, 4.377, 22.584], [3.714, 9.617, 20.622], [1.181, 2.62, 20.817], [2.581, 0.88, 18.935], [5.123, 7.783, 18.365], [2.574, 4.36, 18.883], [0.127, 2.708, 16.952], [1.257, 0.841, 17.172], [0.078, 9.46, 17.02], [10.213, 9.618, 22.214], [4.022, 6.061, 18.532], [0.863, 7.867, 22.634], [0.857, 0.871, 22.636], [4.963, 2.619, 22.214], [5.148, 4.325, 18.715], [0.861, 4.367, 22.635], [7.79, 4.419, 18.867], [3.67, 7.87, 22.577], [3.965, 9.617, 18.468], [10.212, 2.62, 22.212], [6.675, 8.083, 17.053], [5.599, 2.269, 13.963], [6.571, 0.914, 17.414], [6.437, 9.618, 20.815], [8.96, 6.121, 20.626], [2.69, 6.329, 17.046], [3.358, 10.016, 14.426], [7.493, 9.573, 14.259], [7.905, 6.216, 14.513], [10.346, 7.834, 18.936], [1.236, 6.221, 14.501], [4.741, 8.616, 14.142], [2.649, 3.091, 14.749], [6.728, 7.87, 14.98], [4.7, 0.831, 14.912], [2.552, 9.57, 17.103], [5.941, 10.393, 13.712], [8.637, 3.158, 9.003], [7.024, 5.932, 9.125]]}, "structure_after_r2SCAN": {"cell_angstrom": [10.5, 10.5, 28.0], "elements": "Si Si O O Si O O Si O Si Si Si O O O O Si Si O O O O Si O O O O O Si O Si O O O O O Si O Si O Si O O O O O O O O O Si O Si Si Si Si O Si O O O O O Si Si O O O O O O Si O O O O O O Hf O O O O O Hf O O Hf O Hf O O Hf O O O Hf Hf O Hf Hf O O Hf O O O O Hf Hf O Hf Hf Hf O O O O Hf O O O O O O O Hf O Hf Hf O O Hf O O O O Hf Hf Hf O Hf O O O O Li Sc O Li Sc Li O Li O O Li Li", "tags": "10011110111001011101001010100101101010011100011111101000111000010011101011221221211222222111112112122221121222212121111222111111212221212121112211111111111111", "positions_angstrom": [[5.649, 3.859, 13.854], [10.06, 7.42, 6.46], [2.42, 7.739, 7.598], [3.623, 8.101, 9.923], [1.98, 0.124, 13.893], [0.434, 3.499, 9.519], [5.661, 6.342, 10.397], [6.4, 3.985, 7.006], [6.293, 0.25, 11.155], [2.936, 1.958, 11.761], [8.88, 1.487, 11.68], [7.18, 6.887, 6.154], [9.618, 8.591, 7.512], [4.524, 1.773, 11.802], [2.889, 2.609, 8.522], [0.675, 9.575, 10.144], [0.569, 3.716, 11.16], [4.897, 5.072, 11.19], [6.654, 5.325, 6.064], [10.108, 7.844, 11.74], [2.307, 5.9, 5.803], [6.117, 7.909, 5.423], [3.591, 5.636, 15.385], [0.992, 3.598, 6.997], [4.368, 4.048, 10.083], [8.722, 7.001, 5.594], [8.105, 6.142, 12.397], [6.251, 1.048, 8.57], [8.091, 9.01, 7.877], [4.226, 4.4, 14.371], [3.432, 8.661, 8.449], [2.261, 1.0, 10.647], [2.347, 1.598, 13.231], [0.709, 1.144, 8.444], [5.8, 4.367, 12.299], [4.889, 4.062, 7.576], [9.694, 6.384, 12.374], [2.571, 5.163, 8.277], [4.986, 8.916, 6.048], [1.267, 9.64, 12.787], [1.613, 0.18, 9.431], [9.445, 10.478, 11.97], [0.806, 8.001, 5.556], [0.138, 6.085, 7.221], [6.625, 2.439, 6.425], [7.591, 1.808, 12.577], [8.355, 1.505, 10.093], [9.975, 6.396, 13.982], [2.085, 4.779, 15.246], [0.083, 5.206, 11.588], [4.486, 7.378, 11.07], [2.778, 10.134, 8.441], [0.126, 9.371, 11.674], [1.266, 2.675, 8.331], [3.678, 4.028, 8.643], [6.469, 0.862, 6.946], [3.692, 6.059, 11.688], [5.988, 1.145, 12.6], [10.044, 2.611, 11.797], [7.447, 4.266, 8.206], [7.717, 10.283, 6.889], [4.834, 8.659, 7.654], [3.55, 8.438, 5.362], [7.099, 0.439, 9.82], [1.484, 5.181, 7.051], [7.299, 7.582, 7.639], [2.128, 3.405, 11.532], [7.782, 9.51, 9.368], [1.037, 0.569, 15.087], [5.354, 0.035, 6.021], [4.998, 8.356, 12.165], [2.321, 7.546, 5.984], [5.365, 9.74, 16.645], [7.848, 2.548, 16.893], [3.705, 4.348, 22.442], [6.15, 7.843, 22.49], [5.142, 0.818, 18.665], [6.47, 6.091, 20.678], [7.587, 0.843, 20.958], [3.609, 7.023, 14.562], [3.749, 6.088, 20.482], [0.167, 6.161, 16.848], [2.662, 7.829, 18.899], [9.004, 9.59, 20.481], [7.587, 4.342, 20.964], [8.958, 7.843, 22.439], [3.704, 0.844, 22.433], [2.338, 7.84, 20.96], [6.145, 0.838, 22.483], [1.298, 4.311, 17.118], [5.363, 2.487, 16.756], [2.65, 2.518, 16.771], [9.249, 9.586, 18.375], [6.842, 4.462, 14.792], [8.952, 0.845, 22.434], [7.884, 9.712, 16.786], [1.294, 7.865, 17.382], [10.252, 6.09, 22.067], [7.842, 7.878, 18.7], [2.338, 4.342, 20.964], [5.003, 9.589, 22.061], [6.469, 2.593, 20.676], [1.224, 9.591, 20.68], [6.56, 4.226, 17.034], [10.337, 0.849, 18.531], [6.149, 4.338, 22.493], [10.341, 4.393, 18.624], [8.997, 2.596, 20.482], [5.001, 6.089, 22.069], [2.335, 0.843, 20.962], [3.748, 2.599, 20.483], [9.202, 6.094, 18.33], [7.59, 7.84, 20.963], [3.963, 2.549, 18.322], [1.219, 6.09, 20.672], [7.848, 0.819, 18.848], [4.934, 5.559, 16.464], [7.763, 6.124, 16.72], [9.268, 2.634, 18.344], [8.956, 4.348, 22.439], [3.751, 9.588, 20.477], [1.218, 2.591, 20.672], [2.616, 0.857, 18.786], [5.147, 7.748, 18.242], [2.606, 4.34, 18.73], [0.146, 2.674, 16.818], [1.278, 0.808, 17.055], [0.097, 9.428, 16.894], [10.251, 9.59, 22.069], [4.041, 6.029, 18.394], [0.9, 7.839, 22.489], [0.894, 0.843, 22.491], [5.0, 2.591, 22.068], [5.184, 4.297, 18.59], [0.899, 4.339, 22.49], [7.83, 4.394, 18.725], [3.708, 7.842, 22.432], [3.99, 9.581, 18.324], [10.249, 2.592, 22.066], [6.692, 8.039, 16.941], [5.591, 2.258, 13.906], [6.596, 0.879, 17.275], [6.474, 9.59, 20.67], [8.998, 6.093, 20.481], [2.731, 6.328, 16.889], [3.39, 10.015, 14.32], [7.527, 9.571, 14.275], [7.906, 6.19, 14.421], [10.368, 7.805, 18.804], [1.24, 6.194, 14.391], [4.794, 8.619, 14.068], [2.722, 3.076, 14.693], [6.742, 7.835, 14.867], [4.72, 0.809, 14.876], [2.574, 9.537, 16.972], [5.993, 10.395, 13.69], [8.637, 3.168, 9.025], [7.078, 5.935, 9.14]]}, "run_times": ["melt and quench of 2 cells with the learned potential PET-MAD, 64 runs (158 atoms): 2,094 to 6,253 s each on 4 vCPUs (AMD EPYC, Intel Xeon).", "r²SCAN relaxation, 127 runs (158 atoms): 86 to 1,004 s each on 16 vCPUs (AMD EPYC, Intel Xeon).", "HSE06 single point, 4 runs (158 atoms): 359 to 595 s each on 16 vCPUs (AMD EPYC, Intel Xeon)."]}